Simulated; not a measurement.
{"formula": "NaSn2", "space_group": "C2/m", "property": "band gap", "method": {"name": "HSE06, without phonons or spin–orbit coupling, but for the values that name the coupling", "program": "dft", "known_error": "In our tests on 27 semiconductors to which it gave under 1 eV, HSE06 missed the measured gap by 0.2 eV on average."}, "notes": ["HSE06's band edges were sought on its k-mesh, at points where the ground state's bands lie at or near their edges, and where its own levels pointed to a narrower gap. So a place that symmetry doesn't fix is usually taken from those bands, and is only rough.", "The change that spin–orbit coupling makes to the gap is from HSE06 made self-consistent with it.", "Coordinates of k are in the reciprocal axes of the conventional cell."], "caution": "The crystal's structure or ground state is in some doubt; see the notes after the results.", "values": {"band_gap_eV": 0.15, "gap_type": "indirect", "valence_top_at": "near k = (0.04, 0, −0.25)", "conduction_bottom_at": "zone-boundary point k = (1, 0, 0)", "least_direct_gap_eV": 0.45, "least_direct_gap_at": "near k = (0.21, 0.34, −0.3)", "band_gap_with_spin_orbit_eV": 0.15, "least_direct_gap_with_spin_orbit_eV": 0.42}, "structure": {"cell": {"a": 13.569, "b": 6.935, "c": 15.448, "beta": 102.61}, "sites": [["Na", "4g", 0, 0.2503, 0], ["Na", "4i", 0.1233, 0, 0.4366], ["Na", "4i", 0.2283, 0, 0.9113], ["Na", "4i", 0.415, 0, 0.583], ["Sn", "4i", 0.1735, 0, 0.1149], ["Sn", "4i", 0.3841, 0, 0.1157], ["Sn", "8j", 0.0448, 0.2136, 0.7468], ["Sn", "8j", 0.1534, 0.2855, 0.6064], ["Sn", "8j", 0.1695, 0.2843, 0.2528]], "relaxed_in": "r²SCAN", "starting_structure": "a measured one from the Crystallography Open Database"}, "ground_state": {"method": "r²SCAN", "program": "dft", "energy_above_hull_meV_per_atom": 12, "band_gap_eV": 0.08, "band_gap_with_spin_orbit_eV": 0.09, "magnetic_order": "none"}, "notes_on_the_results": {"notes": ["The coupling changes the ground state's gap by at most a third, and on average narrows its direct gaps by under a third of the least one, so the bands are taken not to be inverted by it.", "The remaining notes are on the crystal's structure and ground state.", "The ground state's band edges weren't searched for again with spin–orbit coupling, so its gap with that may be too wide."]}, "run_times": {"this_property": ["HSE06 single point with band energies, 6 runs (24 atoms, 15 k-points): from 57 s (bands at 11 k-points) to 1.8 min (bands at 14 k-points) on 32 vCPUs (Intel Xeon), summing to 7.5 min.", "HSE06 single point with band energies, 4 runs (24 atoms, 9 k-points): from 73 s (bands at 15 k-points) to 2.1 min (bands at 14 k-points) on 16 vCPUs (Intel Xeon), summing to 6.8 min.", "HSE06+SOC single point with band energies, 4 runs (24 atoms, 15 k-points): from 19 min (bands at 3 k-points) to 65 min (bands at 15 k-points) on 8 vCPUs (Intel Xeon), summing to 2.9 h.", "Together these used 29 vCPU-hours."]}}